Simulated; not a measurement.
{"material": "amorphous SiO₂/largely crystalline HfO₂ with an oxide layer of 50% Ac and 50% Ce, at 3.6×10¹⁴ cations/cm²", "family": "thinner and thicker dipole layers between amorphous silica and largely crystalline hafnia", "design": {"dopant": "Ce", "codopant": "Ac", "share": 50, "cations": 4}, "added_cations_1e14_per_cm2": {"Ac": 1.81, "Ce": 1.81}, "method": "Learned potentials made this structure. NEP89 quenched the two films, and PET-MAD relaxed them, and then, with every mass set to 25 u, melted the middle of the stack at 5000 K, held it at 3200 K for 4.5 ps, cooled it to 1400 K in 9 ps and then to 100 K, and relaxed it. r²SCAN at 500 eV (PAW, Γ point, dipole correction) then relaxed it for up to 12 steps, towards 0.12 eV/Å. Atoms tagged 0 stayed where the potentials put them, and those tagged 2 moved as one body. The undoped stacks' and crystalline oxides' values were calculated beforehand in the DFT code, with the same PAW files. A threshold shift is the vacuum step of a blank, which is the same stack with a layer of HfO₂, less this stack's. The blank's layer has as many cations as this one. What HSE06 adds to the blank is taken from a blank with eight. No cell was tested for whether bonds still join the silica to the hafnia.", "check_against_measurements": "At this dose the method failed its check. With La, Al and Y, mean shifts from the blank were 0.165 V off, where predicting no shift gives 0.166, though the three came out in the measured order. From the stack with no layer, which wasn't the check's zero, they were 0.05 V off. The measured values were interpolated or scaled from other doses, and the other elements and quantities are unchecked at this one. No measured shift was compared for Ac. No measured shift was compared for Ce.", "limits": "There is no silicon channel, gate metal or fixed charge, and the layer was put at the interface by hand. The potentials have no explicit long-range electrostatics. PET-MAD's energies favour large dipoles more than r²SCAN's do, so it probably exaggerates differences between layers. The slab's free faces can set its gap. The melt's height is fixed by an assumed volume for each oxide, which the added thickness mostly repeats.", "note": "This is one small glass. Its step scatters from glass to glass by 0.6 to 1.2 V, depending on the layer, so only the mean of many is a prediction. A state's shares are as the DFT code divides it among the atoms, and another division would give other shares.", "zero_of_the_shifts": "The blank only adds HfO₂ to HfO₂, which should shift nothing, yet its vacuum step lies 0.21 ± 0.05 V from that of the stack with no layer, for an unknown cause. So the zero of these shifts is unsure by about that much, and those from the blank were mostly more negative than the measured ones.", "threshold_shift_of_all_cells_V": {"mean": -0.385, "standard_error": 0.079, "cells": 124, "mean_from_the_stack_with_no_layer": -0.179}, "r2SCAN": {"vacuum_step_hafnia_less_silica_eV": -0.861, "slab_gap_eV": 1.211, "highest_filled_state_shares": {"O": 0.93, "Si": 0.01, "Hf": 0.04, "Ce": 0.0, "Ac": 0.02}, "lowest_empty_state_shares": {"O": 0.04, "Si": 0.0, "Hf": 0.0, "Ce": 0.96, "Ac": 0.0}, "threshold_shift_V": -0.671, "largest_force_left_eV_per_angstrom": 0.759, "dopants": {"Ac": {"effective_coordination_number": 5.33, "oxygen_bond_angstrom": 2.528, "share_of_its_oxygens_on_Si": 0.73, "share_of_its_oxygens_on_Hf": 0.64}, "Ce": {"effective_coordination_number": 4.67, "oxygen_bond_angstrom": 2.215, "share_of_its_oxygens_on_Si": 0.9, "share_of_its_oxygens_on_Hf": 0.1}}, "Si_O_Si_bridges": 40, "oxygens_on_one_Si": 16, "O_O_bonds": 0}, "structure_from_the_learned_potentials": {"cell_angstrom": [10.5, 10.5, 28.0], "elements": "O O O O O O Si O Si Si Si O O O O O Si Si Si O O O O O O Si Si Si O O O Si O O O O Si O O O O Si O O O O Si Si O O Si Si O O Si O O O O O Si Si Si Si O O O Si O O O Si O O Hf O O Hf Hf Hf O O O Hf O O O O Hf O O O Hf O O Hf O O O O Hf O Hf O O Hf O O O O O O Hf Hf Hf O Hf Hf O O O Hf Hf O Hf O O O Hf O Hf O O O O O O O O Hf Hf O O Hf Ce Ce O O O Ac O O O Ac O", "tags": "01000110010010111010110110011101111010000110111101110000110000011010101022221112112112212212212122211122122221112211111112221112121121212122221111111111111", "positions_angstrom": [[2.609, 7.785, 8.18], [5.856, 6.18, 11.373], [5.663, 5.964, 8.397], [4.306, 8.141, 6.232], [8.296, 1.01, 6.068], [8.019, 7.482, 12.226], [7.433, 10.172, 14.251], [8.242, 5.737, 7.392], [5.286, 4.387, 8.331], [7.957, 3.857, 12.791], [10.488, 8.053, 6.346], [6.395, 3.799, 7.321], [4.186, 4.193, 12.219], [2.153, 3.563, 5.612], [3.375, 5.906, 10.414], [10.444, 0.491, 10.719], [1.812, 5.957, 10.877], [8.825, 5.439, 5.906], [1.296, 8.209, 8.967], [3.838, 4.085, 7.669], [3.966, 1.49, 9.101], [1.741, 5.92, 12.472], [0.274, 1.742, 5.902], [5.179, 3.987, 9.914], [1.098, 8.197, 13.656], [6.728, 1.001, 6.399], [0.624, 3.317, 6.146], [3.517, 0.742, 14.419], [7.771, 6.818, 9.674], [8.051, 0.675, 10.185], [6.477, 1.127, 8.026], [5.261, 0.585, 8.964], [7.162, 0.9, 15.268], [5.696, 0.728, 10.603], [2.419, 0.388, 11.437], [6.797, 8.0, 7.416], [0.615, 3.396, 9.281], [1.538, 8.068, 5.828], [9.853, 0.628, 8.096], [2.889, 5.972, 6.156], [6.051, 10.086, 5.975], [1.617, 6.664, 13.961], [1.543, 9.803, 9.141], [4.785, 4.361, 5.252], [1.902, 0.85, 14.128], [1.061, 4.662, 10.179], [1.49, 0.537, 10.157], [9.431, 1.16, 9.586], [9.567, 6.902, 5.608], [9.644, 2.773, 9.632], [7.1, 1.021, 11.45], [7.501, 6.386, 11.227], [9.976, 4.324, 5.576], [4.895, 9.647, 8.296], [7.15, 6.618, 8.209], [6.222, 2.207, 5.415], [0.41, 5.867, 14.694], [1.167, 7.36, 10.337], [7.487, 4.775, 5.143], [0.604, 3.731, 7.7], [3.409, 4.463, 6.135], [5.507, 8.925, 6.978], [6.265, 3.812, 5.701], [4.679, 5.164, 11.03], [6.631, 8.86, 14.716], [0.049, 7.833, 7.998], [9.044, 9.736, 14.166], [2.859, 7.511, 6.596], [8.181, 4.933, 11.555], [9.984, 9.557, 5.997], [7.11, 0.042, 12.686], [9.77, 0.587, 6.489], [8.86, 3.658, 20.843], [1.868, 8.909, 20.85], [7.111, 10.323, 21.329], [3.611, 1.263, 22.857], [8.897, 9.992, 17.152], [5.522, 8.74, 18.833], [3.748, 0.788, 17.528], [5.362, 2.41, 22.431], [5.06, 7.201, 17.668], [6.836, 4.474, 13.777], [3.616, 8.954, 22.808], [10.339, 0.987, 17.496], [3.268, 2.479, 18.482], [1.864, 6.187, 21.041], [7.114, 6.514, 22.853], [2.881, 8.345, 17.062], [7.112, 5.073, 21.327], [1.863, 3.659, 20.846], [10.355, 2.004, 15.807], [5.366, 3.656, 20.844], [3.612, 10.322, 21.332], [5.609, 1.728, 18.06], [8.862, 8.907, 20.847], [1.787, 3.977, 18.577], [0.114, 6.513, 22.855], [5.361, 0.936, 21.043], [7.113, 1.264, 22.853], [7.111, 10.025, 19.112], [10.318, 3.976, 15.492], [3.13, 6.662, 14.651], [8.862, 2.41, 22.428], [3.614, 3.705, 22.802], [8.914, 4.537, 16.792], [1.865, 7.658, 22.433], [1.863, 0.937, 21.042], [0.112, 1.265, 22.855], [3.614, 6.512, 22.853], [5.895, 6.486, 15.46], [0.229, 7.706, 18.438], [0.282, 2.544, 18.67], [0.113, 10.324, 21.331], [3.613, 5.073, 21.327], [8.926, 8.501, 18.585], [1.758, 0.219, 17.404], [5.084, 3.556, 18.736], [4.393, 8.08, 15.771], [0.091, 4.974, 19.232], [5.526, 4.41, 17.035], [3.877, 9.694, 14.663], [5.364, 7.659, 22.429], [1.863, 2.41, 22.431], [0.112, 8.955, 22.806], [6.75, 6.132, 17.491], [3.579, 4.897, 19.203], [7.101, 4.648, 19.084], [8.863, 0.934, 21.04], [1.726, 8.963, 18.587], [5.361, 8.907, 20.844], [7.124, 0.622, 17.25], [3.688, 9.927, 19.202], [5.364, 6.185, 21.038], [8.407, 1.962, 18.004], [7.11, 8.956, 22.803], [0.029, 10.134, 19.213], [7.113, 3.707, 22.805], [5.332, 9.827, 17.078], [0.11, 3.706, 22.802], [0.112, 5.074, 21.328], [8.863, 7.659, 22.432], [8.864, 6.186, 21.041], [3.862, 1.672, 15.711], [9.025, 3.764, 18.681], [3.848, 2.124, 11.244], [0.476, 10.144, 13.308], [8.294, 7.296, 16.93], [7.131, 7.444, 19.1], [9.303, 3.665, 13.66], [8.216, 7.045, 14.506], [1.62, 2.125, 9.655], [7.341, 2.524, 11.976], [1.502, 4.191, 16.654], [4.732, 4.443, 14.775], [4.299, 1.517, 13.195]]}, "structure_after_r2SCAN": {"cell_angstrom": [10.5, 10.5, 28.0], "elements": "O O O O O O Si O Si Si Si O O O O O Si Si Si O O O O O O Si Si Si O O O Si O O O O Si O O O O Si O O O O Si Si O O Si Si O O Si O O O O O Si Si Si Si O O O Si O O O Si O O Hf O O Hf Hf Hf O O O Hf O O O O Hf O O O Hf O O Hf O O O O Hf O Hf O O Hf O O O O O O Hf Hf Hf O Hf Hf O O O Hf Hf O Hf O O O Hf O Hf O O O O O O O O Hf Hf O O Hf Ce Ce O O O Ac O O O Ac O", "tags": "01000110010010111010110110011101111010000110111101110000110000011010101022221112112112212212212122211122122221112211111112221112121121212122221111111111111", "positions_angstrom": [[2.609, 7.785, 8.18], [5.814, 6.15, 11.366], [5.663, 5.964, 8.397], [4.306, 8.141, 6.232], [8.296, 1.01, 6.068], [8.098, 7.23, 12.245], [7.079, 9.864, 14.156], [8.242, 5.737, 7.392], [5.286, 4.387, 8.331], [7.853, 3.668, 12.677], [10.488, 8.053, 6.346], [6.395, 3.799, 7.321], [4.105, 4.146, 12.168], [2.153, 3.563, 5.612], [3.304, 5.904, 10.449], [10.466, 0.49, 10.715], [1.726, 5.976, 10.868], [8.825, 5.439, 5.906], [1.294, 8.234, 8.957], [3.838, 4.085, 7.669], [4.023, 1.592, 9.002], [1.558, 5.976, 12.453], [0.274, 1.742, 5.902], [5.153, 3.996, 9.909], [0.717, 7.94, 14.174], [6.728, 1.001, 6.399], [0.624, 3.317, 6.146], [3.384, 0.657, 14.224], [7.758, 6.772, 9.679], [8.056, 0.614, 10.2], [6.477, 1.127, 8.026], [5.244, 0.585, 8.92], [6.806, 0.601, 15.167], [5.637, 0.598, 10.535], [2.619, 0.378, 11.259], [6.797, 8.0, 7.416], [0.589, 3.388, 9.285], [1.538, 8.068, 5.828], [9.853, 0.628, 8.096], [2.889, 5.972, 6.156], [6.051, 10.086, 5.975], [1.411, 6.446, 14.038], [1.536, 9.827, 9.101], [4.785, 4.361, 5.252], [1.82, 0.933, 13.782], [0.994, 4.681, 10.164], [1.486, 0.531, 10.164], [9.438, 1.123, 9.606], [9.567, 6.902, 5.608], [9.623, 2.746, 9.624], [7.02, 0.848, 11.412], [7.474, 6.24, 11.198], [9.976, 4.324, 5.576], [4.895, 9.647, 8.296], [7.15, 6.618, 8.209], [6.222, 2.207, 5.415], [0.322, 5.389, 14.645], [1.144, 7.392, 10.32], [7.487, 4.775, 5.143], [0.604, 3.731, 7.7], [3.409, 4.463, 6.135], [5.507, 8.925, 6.978], [6.265, 3.812, 5.701], [4.622, 5.162, 11.016], [6.204, 8.577, 14.549], [0.049, 7.833, 7.998], [8.67, 9.418, 14.239], [2.859, 7.511, 6.596], [8.042, 4.704, 11.403], [9.984, 9.557, 5.997], [6.965, -0.207, 12.589], [9.77, 0.587, 6.489], [8.536, 3.358, 20.717], [1.543, 8.609, 20.724], [6.786, 10.023, 21.203], [3.286, 0.963, 22.732], [8.552, 9.653, 17.092], [5.169, 8.507, 18.723], [3.408, 0.466, 17.314], [5.038, 2.11, 22.305], [4.66, 6.979, 17.565], [6.865, 4.399, 13.734], [3.292, 8.654, 22.683], [9.959, 0.662, 17.549], [2.941, 2.104, 18.379], [1.539, 5.887, 20.915], [6.789, 6.214, 22.727], [2.616, 8.237, 16.88], [6.788, 4.773, 21.201], [1.539, 3.359, 20.72], [10.074, 1.344, 15.585], [5.041, 3.356, 20.718], [3.287, 10.022, 21.206], [5.261, 1.398, 17.939], [8.538, 8.607, 20.721], [1.486, 3.611, 18.48], [-0.21, 6.214, 22.729], [5.037, 0.636, 20.917], [6.788, 0.964, 22.727], [6.778, 9.76, 19.003], [10.182, 3.54, 15.288], [2.957, 6.437, 14.629], [8.537, 2.111, 22.302], [3.289, 3.405, 22.677], [8.826, 4.054, 16.578], [1.54, 7.358, 22.307], [1.538, 0.637, 20.916], [-0.212, 0.965, 22.73], [3.29, 6.212, 22.728], [5.702, 6.236, 15.456], [-0.07, 7.445, 18.279], [-0.063, 2.23, 18.636], [-0.212, 10.024, 21.205], [3.288, 4.773, 21.201], [8.587, 8.15, 18.505], [1.363, -0.073, 17.153], [4.746, 3.199, 18.644], [4.208, 7.89, 15.608], [-0.206, 4.678, 19.078], [5.22, 4.116, 16.987], [3.529, 9.582, 14.557], [5.039, 7.359, 22.303], [1.538, 2.11, 22.305], [-0.213, 8.655, 22.68], [6.325, 5.875, 17.448], [3.253, 4.559, 19.068], [6.815, 4.362, 18.966], [8.538, 0.634, 20.915], [1.44, 8.675, 18.404], [5.036, 8.608, 20.718], [6.797, 0.335, 17.144], [3.346, 9.668, 19.062], [5.039, 5.885, 20.912], [8.087, 1.691, 17.853], [6.786, 8.656, 22.677], [-0.258, 9.848, 19.096], [6.788, 3.407, 22.679], [5.042, 9.55, 16.928], [-0.215, 3.406, 22.676], [-0.212, 4.774, 21.202], [8.539, 7.359, 22.306], [8.539, 5.886, 20.915], [3.64, 1.511, 15.596], [8.72, 3.508, 18.534], [3.864, 2.098, 11.157], [0.26, 10.051, 14.368], [8.029, 6.847, 16.968], [6.735, 7.191, 19.028], [9.228, 3.281, 13.443], [8.09, 6.736, 14.517], [1.621, 2.141, 9.674], [7.095, 2.349, 11.978], [1.288, 3.614, 16.521], [4.625, 4.158, 14.658], [4.326, 1.452, 13.138]]}, "run_times": ["melt and quench of 2 cells with the learned potential PET-MAD, 64 runs (155 atoms): 1,849 to 4,348 s each on 4 vCPUs (AMD EPYC, Intel Xeon).", "r²SCAN relaxation, 128 runs (155 atoms): 403 to 8,822 s each on 16 vCPUs (AMD EPYC, Intel Xeon).", "HSE06 single point, 4 runs (155 atoms): 722 to 1,228 s each on 16 vCPUs (AMD EPYC, Intel Xeon)."]}